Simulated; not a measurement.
{"property": "cleavage", "host": "CuAl2", "host_structure": "C16", "plane": "(1 0 1)", "series": ["The cleavage of C16 CuAl2", "The cleavage of C16 crystals on (1 0 1)"], "definition": "The work of separation is the energy to part the crystal at a cut, per unit area, and so is the sum of the two new faces' energies. The rigid one moves the two sides apart with no atom relaxed, and the traction is its slope with the opening. The cut is the one with the lowest relaxed work that was found in the plane's own cell, and the lowest work also counts any wider cell that was searched. Griffith's toughness is the stress intensity at which a sharp mode-I crack on this plane releases the lowest work, by anisotropic elasticity in plane strain. It is given as a range over the directions of the crack's front. It leaves out lattice trapping and plastic flow, so a ductile metal's real toughness is far higher. The z axis is the plane's normal, so a slab's upper face is (1 0 1).", "method": "r²SCAN in VASP 6.6.1 (a patched build), on 30 atoms that are 18.7 Å thick, in a cell of 4.87 × 4.87 Å at 76°, with about 12.5 Å of vacuum once they're apart. The learned potential PET-MAD ranked 7 cuts of the plane's own cell, and searched the lowest for other forms, in 156 relaxations from shakes and bursts of heat. It searched 3 doubled cells likewise, for reconstructions and stepped cuts, in 1114 more. r²SCAN then relaxed the starts that are listed, and every value and structure here is DFT's. No atom was added or removed, and a reconstruction of a longer period would be missed. Proposed forms in which a layer peels off were left out, since in a metastable crystal they begin another phase. So were clean faces on which the search's heat or hard shakes had put an atom on another element's site, or sunk one metal below another, which takes diffusion. The slab's middle, with 6 of its atoms, was held as in the crystal. The rest was relaxed on 25 k-points, and the energy is on 64 k-points, with Methfessel–Paxton smearing of 0.2 eV and, where its faces differ, a dipole correction. A relaxation had that only if the slab has a gap and its two vacuum levels differ by over 1 eV. The closed cell has the same points in the plane, and its cut was opened by lengthening its third vector, with fewer points along that as it opens, which can move the curve's tail by up to 3% of the work. All values are from plane waves to 600 eV and the PAW datasets Cu_GW and Al. Stresses were corrected for the basis's Pulay stress. The clean cells were run without spin. PBEsol, RPBE and r²SCAN+rVV10 repeated the key energies, and the traction at r²SCAN's peak, as single points on its structures, strained to their own lattices, but for r²SCAN+rVV10, which is on r²SCAN's. The other functionals had the starting moments of r²SCAN's magnetic states, and tried no others. Bader's charges are from critic2. Neighbours are listed out to 3.11 Å, or to 1.22 times the nearest one's distance if that is more, and gaps are those on the k-mesh. There is no spin–orbit coupling, zero-point motion or temperature.", "known_errors": "The main method missed its check against published measurements, most of them taken from abstracts or at second hand: Griffith's toughness was off by 64% (1.3 MPa√m) at the median of 12 measured planes of metallic crystals, and too low in 9, as plastic flow adds to the real one, and the order was right in 60% of the pairs whose measurements differ by over 30%. The plane of lowest toughness was one that is seen to cleave most readily in 36 of 47 crystals. In a sample of planes, a finer k-mesh or a thicker slab moved the work by under 1%, but by 3% where a face reconstructs deeply. Single points in a second code, our DFT code, on the same structures gave most works within 2%, and all within about 4%. With dispersion a slab still attracts its images: twice the vacuum raised such functionals' works by up to 0.013 J/m², which is 3% of a layered crystal's. A harder search of the wider cells was then added wherever a wider form competes, except in metallic elements, but such a plane may have a still lower one. The traction is that of the cut of the lowest rigid work, and on the learned potential another cut's peak is over 10% lower in 4% of planes.", "rigid_work_of_separation_J_per_m2": {"r2SCAN": 2.58, "PBEsol": 2.72, "RPBE": 2.09, "r2SCAN+rVV10": 2.95}, "relaxed_work_of_separation_J_per_m2": {"r2SCAN": 2.45, "PBEsol": 2.65, "RPBE": 1.992, "r2SCAN+rVV10": 2.83}, "agreement_on_the_lowest_work": "The methods span 0.838 J/m², or 34% of their mean size.", "peak_traction_GPa": {"r2SCAN": 17.0, "PBEsol": 16.6, "RPBE": 14.1, "r2SCAN+rVV10": 17.6}, "agreement_on_the_traction": "The methods span 3.5 GPa, or 21% of their mean size.", "opening_at_the_peak_r2SCAN_ang": 0.55, "Griffith_toughness_r2SCAN_MPa_sqrt_m": [0.6, 0.6], "stiffness_along_the_normal_r2SCAN_GPa": 177, "cut": {"bonds_broken_in_the_cell": "1 Cu–Cu of 2.40 Å, 4 Cu–Al of 2.55 Å, 1 Al–Al of 2.70 Å, 2 Al–Al of 2.85 Å, 4 Al–Al of 3.07 Å", "outermost_atoms": "1 Al on both faces", "gap_between_its_atomic_planes_ang": 1.2, "bonds_broken_per_nm2": 52.2, "rigid_work_per_broken_bond_r2SCAN_eV": 0.31}, "perfect_crystal_r2SCAN": {"space_group": "I4/mcm (140)", "conventional_cell_to_which_the_indices_refer": {"a_ang": 5.986, "c_ang": 4.807}, "atoms": [{"element": "Al", "neighbours_ang": "4 Cu at 2.551, 1 Al at 2.700, 2 Al at 2.850, 4 Al at 3.069", "bader_charge_e": 1.03}, {"element": "Cu", "neighbours_ang": "2 Cu at 2.403, 8 Al at 2.551", "bader_charge_e": -2.07}]}, "rigid_opening_r2SCAN": {"columns": ["opening_ang", "energy_J_per_m2", "traction_GPa"], "rows": ["0 | 0.0 | 0.35", "0.15 | 0.08 | 9.33", "0.3 | 0.262 | 14.3", "0.45 | 0.498 | 16.6", "0.55 | 0.668 | 17.0", "0.6 | 0.753 | 16.9", "0.8 | 1.079 | 15.5", "1.05 | 1.432 | 12.7", "1.4 | 1.805 | 8.86", "1.9 | 2.173 | 4.8", "2.6 | 2.406 | 2.08", "3.6 | 2.533 | 0.62", "apart | 2.577 | –"]}, "starts_on_the_coarser_mesh_r2SCAN": [{"start": "the rigid cut", "cut": {"bonds_broken_in_the_cell": "1 Cu–Cu of 2.40 Å, 10 Cu–Al of 2.55 Å, 2 Al–Al of 2.70 Å, 4 Al–Al of 2.85 Å, 6 Al–Al of 3.07 Å", "outermost_atoms": "1 Al on both faces", "shape": "the sides interlock by 1.87 Å"}, "work_J_per_m2": 2.84, "ended": "with atoms on other sites"}, {"start": "the potential's lowest", "cut": {"bonds_broken_in_the_cell": "1 Cu–Cu of 2.40 Å, 6 Cu–Al of 2.55 Å, 2 Al–Al of 2.85 Å, 4 Al–Al of 3.07 Å", "outermost_atoms": "1 Al on the upper face and 1 Cu on the lower", "gap_between_its_atomic_planes_ang": 0.34}, "work_J_per_m2": 2.71, "ended": "with atoms on other sites"}, {"start": "the rigid cut", "work_J_per_m2": 2.45, "ended": "as the one given"}, {"start": "another start's end, with its atoms renumbered", "cut": {"bonds_broken_in_the_cell": "1 Cu–Cu of 2.40 Å, 6 Cu–Al of 2.55 Å, 2 Al–Al of 2.85 Å, 4 Al–Al of 3.07 Å", "outermost_atoms": "1 Al on the upper face and 1 Cu on the lower", "gap_between_its_atomic_planes_ang": 0.34}, "work_J_per_m2": 2.85}, {"start": "the rigid cut", "cut": {"bonds_broken_in_the_cell": "1 Cu–Cu of 2.40 Å, 6 Cu–Al of 2.55 Å, 2 Al–Al of 2.85 Å, 4 Al–Al of 3.07 Å", "outermost_atoms": "1 Al on the upper face and 1 Cu on the lower", "gap_between_its_atomic_planes_ang": 0.34}, "work_J_per_m2": 2.85}, {"start": "another start's end, with its atoms renumbered", "cut": {"bonds_broken_in_the_cell": "1 Cu–Cu of 2.40 Å, 6 Cu–Al of 2.55 Å, 2 Al–Al of 2.85 Å, 4 Al–Al of 3.07 Å", "outermost_atoms": "1 Al on the upper face and 1 Cu on the lower", "gap_between_its_atomic_planes_ang": 0.34}, "work_J_per_m2": 2.71}, {"start": "the potential's lowest", "cut": {"bonds_broken_in_the_cell": "1 Cu–Cu of 2.40 Å, 6 Cu–Al of 2.55 Å, 2 Al–Al of 2.85 Å, 4 Al–Al of 3.07 Å", "outermost_atoms": "1 Al on the upper face and 1 Cu on the lower", "gap_between_its_atomic_planes_ang": 0.34}, "work_J_per_m2": 2.78}, {"start": "a shake of the best", "work_J_per_m2": 2.45}], "relaxed_slab_r2SCAN": {"work_function_eV": 4.58, "outermost_atoms_of_either_face": [{"element": "Al", "depth_ang": 0.0, "moved_outwards_ang": -0.14, "moved_sideways_ang": 0.55, "neighbours_ang": "1 Cu at 2.436, 1 Cu at 2.476, 1 Cu at 2.562, 1 Al at 2.780, 2 Al at 2.796", "bader_charge_e": 1.0}, {"element": "Cu", "depth_ang": 0.26, "moved_outwards_ang": -0.06, "moved_sideways_ang": 0.11, "neighbours_ang": "1 Al at 2.436, 1 Cu at 2.473, 1 Al at 2.476, 2 Al at 2.536, 2 Al at 2.550", "bader_charge_e": -1.74}, {"element": "Al", "depth_ang": 0.66, "moved_outwards_ang": -0.13, "moved_sideways_ang": 0.1, "neighbours_ang": "1 Cu at 2.493, 1 Cu at 2.534, 1 Cu at 2.552, 1 Al at 2.721, 1 Al at 2.795, 1 Al at 2.807, 1 Al at 2.993, 1 Al at 3.076", "bader_charge_e": 0.79}, {"element": "Al", "depth_ang": 1.8, "moved_outwards_ang": -0.07, "moved_sideways_ang": 0.07, "neighbours_ang": "2 Cu at 2.526, 2 Cu at 2.550, 1 Al at 2.721, 1 Al at 2.780, 1 Al at 2.807, 1 Al at 2.839, 2 Al at 3.111", "bader_charge_e": 1.08}, {"element": "Cu", "depth_ang": 2.15, "moved_outwards_ang": -0.07, "moved_sideways_ang": 0.03, "neighbours_ang": "1 Cu at 2.409, 1 Cu at 2.473, 1 Al at 2.493, 1 Al at 2.510, 1 Al at 2.525, 3 Al at 2.541, 1 Al at 2.551, 1 Al at 2.562", "bader_charge_e": -2.2}], "structure": {"cell_ang": [[4.867, 0.0, 0.0], [1.187, 4.72, 0.0], [0.0, 0.0, 30.0]], "atoms_ang": ["Al -4.139 2.265 6.392", "Cu -2.872 -2.249 6.648", "Al -1.679 -0.029 7.054", "Al -4.161 -0.682 8.190", "Cu -4.146 -3.209 8.538", "Al -1.718 -2.562 8.887", "Al -6.597 -0.120 10.045", "Cu -5.342 -4.170 10.396", "Al -4.093 -1.968 10.719", "Al -6.606 -2.556 11.881", "Cu -6.535 -5.084 12.240", "Al -4.099 -4.397 12.583", "Al -8.960 -1.981 13.746", "Cu -7.713 -6.014 14.085", "Al -6.454 -3.822 14.424", "Al -8.973 -4.412 15.620", "Cu -8.900 -6.940 15.959", "Al -6.466 -6.252 16.298", "Al -11.328 -3.837 17.461", "Cu -10.078 -7.870 17.803", "Al -8.821 -5.677 18.163", "Al -11.334 -6.265 19.324", "Cu -11.272 -8.784 19.648", "Al -8.830 -8.113 19.999", "Al -13.709 -5.671 21.157", "Cu -12.467 -9.744 21.506", "Al -11.265 -7.551 21.854", "Al -13.748 -8.204 22.990", "Cu -13.741 -10.705 23.395", "Al -11.288 -10.499 23.651"]}}, "run_times": ["r²SCAN relaxation of the crystal, in VASP (6 atoms): 330 s on 32 vCPUs (AMD EPYC).", "a search of cuts and their faces on the learned potential PET-MAD, 2 runs (30 atoms): 684 to 861 s each on 16 vCPUs (AMD EPYC, Intel Xeon).", "r²SCAN relaxation of a slab, in VASP, 8 runs (30 atoms): 238 to 6,085 s each on 32 vCPUs (AMD EPYC).", "r²SCAN relaxation of a slab, from a shake, in VASP (30 atoms): 637 s on 32 vCPUs (AMD EPYC).", "r²SCAN single point of a slab, in VASP, 5 runs (30 atoms): 291 to 902 s each on 32 vCPUs (AMD EPYC, Intel Xeon).", "r²SCAN single point of the closed cell, in VASP (30 atoms): 436 s on 32 vCPUs (AMD EPYC).", "r²SCAN single point of a partly opened cut, in VASP, 11 runs (30 atoms): 431 to 880 s each on 32 vCPUs (AMD EPYC, Intel Xeon).", "PBEsol relaxation of the crystal, in VASP (6 atoms): 41 s on 32 vCPUs (AMD EPYC).", "PBEsol single point of the closed cell, in VASP (30 atoms): 156 s on 32 vCPUs (Intel Xeon).", "PBEsol single point of a slab, in VASP, 2 runs (30 atoms): 289 to 403 s each on 32 vCPUs (AMD EPYC, Intel Xeon).", "PBEsol single point of a partly opened cut, in VASP (30 atoms): 257 s on 32 vCPUs (Intel Xeon).", "RPBE relaxation of the crystal, in VASP (6 atoms): 67 s on 32 vCPUs (AMD EPYC).", "RPBE single point of the closed cell, in VASP (30 atoms): 211 s on 32 vCPUs (AMD EPYC).", "RPBE single point of a slab, in VASP, 2 runs (30 atoms): 376 to 378 s each on 32 vCPUs (AMD EPYC).", "RPBE single point of a partly opened cut, in VASP (30 atoms): 429 s on 32 vCPUs (AMD EPYC).", "r²SCAN+rVV10 single point of the closed cell, in VASP (30 atoms): 269 s on 32 vCPUs (Intel Xeon).", "r²SCAN+rVV10 single point of a slab, in VASP, 2 runs (30 atoms): 733 to 1,039 s each on 32 vCPUs (AMD EPYC).", "r²SCAN+rVV10 single point of a partly opened cut, in VASP (30 atoms): 895 s on 32 vCPUs (Intel Xeon).", "a search of faces in a wider cell on the learned potential PET-MAD, 6 runs (60 atoms): 640 to 1,721 s each on 16 vCPUs (AMD EPYC).", "r²SCAN phonons and stiffness of the unstrained crystal, in VASP (24 atoms): 1,826 s on 32 vCPUs (Intel Xeon)."]}